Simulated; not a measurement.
{"material": "amorphous SiO₂/largely crystalline HfO₂ with an oxide layer of 75% Al and 25% V", "family": "dipole layers between amorphous silica and largely crystalline hafnia", "design": {"dopant": "V", "codopant": "Al", "share": 75}, "added_cations_1e14_per_cm2": {"Al": 5.44, "V": 1.81}, "method": "Learned potentials made this structure. NEP89 quenched the two films, and PET-MAD relaxed them, and then, with every mass set to 25 u, melted the middle of the stack at 5000 K, held it at 3200 K for 4.5 ps, cooled it to 1400 K in 9 ps and then to 100 K, and relaxed it. r²SCAN at 500 eV (PAW, Γ point, dipole correction) then relaxed it for up to 12 steps, towards 0.12 eV/Å. Atoms tagged 0 stayed where the potentials put them, and those tagged 2 moved as one body. The undoped stacks' and crystalline oxides' values were calculated beforehand in the DFT code, with the same PAW files. A threshold shift is the vacuum step of a blank, which is the same stack with a layer of HfO₂, less this stack's.", "check_against_measurements": "This method missed its check: for six elements, differences between mean shifts were 0.32 V off, where 0.25 was allowed and predicting no change gives 0.44. That supports a large change's direction, and not its size. The other quantities are unchecked. Measured with Al alone, in other stacks: +40 mV for each 10¹⁴/cm² (Suarez-Segovia et al., IEEE Electron Device Letters), and +0.12 V for 0.56 nm of its oxide (Zheng et al., IEEE Transactions on Electron Devices, 2022). No measured shift was compared for V.", "limits": "There is no silicon channel, gate metal or fixed charge, and the layer was put at the interface by hand. The potentials have no explicit long-range electrostatics. PET-MAD's energies favour large dipoles more than r²SCAN's do, so it probably exaggerates differences between layers. The slab's free faces can set its gap. The melt's height is fixed by an assumed volume for each oxide, which the added thickness mostly repeats.", "note": "This is one small glass. Its step scatters from glass to glass by 0.6 to 1.2 V, depending on the layer, so only the mean of many is a prediction. A state's shares are as the DFT code divides it among the atoms, and another division would give other shares.", "zero_of_the_shifts": "The blank only adds HfO₂ to HfO₂, which should shift nothing, yet its vacuum step lies 0.26 ± 0.05 V from that of the stack with no layer, for an unknown cause. So the zero of these shifts is unsure by about that much, and those from the blank were mostly more negative than the measured ones.", "threshold_shift_of_all_cells_V": {"mean": 0.284, "standard_error": 0.077, "cells": 127, "mean_from_the_stack_with_no_layer": 0.555}, "r2SCAN": {"vacuum_step_hafnia_less_silica_eV": -0.797, "slab_gap_eV": 2.314, "highest_filled_state_shares": {"O": 0.95, "Si": 0.0, "Hf": 0.03, "Al": 0.01, "V": 0.0}, "lowest_empty_state_shares": {"O": 0.27, "Si": 0.0, "Hf": 0.02, "Al": 0.01, "V": 0.7}, "threshold_shift_V": -0.893, "largest_force_left_eV_per_angstrom": 0.046, "dopants": {"Al": {"effective_coordination_number": 3.99, "oxygen_bond_angstrom": 1.794, "share_of_its_oxygens_on_Si": 0.17, "share_of_its_oxygens_on_Hf": 0.71}, "V": {"effective_coordination_number": 3.68, "oxygen_bond_angstrom": 1.722, "share_of_its_oxygens_on_Si": 0.0, "share_of_its_oxygens_on_Hf": 0.62}}, "Si_O_Si_bridges": 45, "oxygens_on_one_Si": 5, "O_O_bonds": 0}, "structure_from_the_learned_potentials": {"cell_angstrom": [10.5, 10.5, 29.0], "elements": "O O O O O O O O O Si O O Si Si O Si Si Si O O O O O O O Si O O O O O Si O O O O O O O O O O Si Si Si O Si O O O Si O O O Si Si O O Si Si Si O Si O Si Si O O Si O Si Si O Hf O O O O O O O Hf Hf O O O Hf Hf O Hf O O O Hf Hf O Hf O O O Hf O O O O O O Hf O O O O Hf O O Hf O Hf Hf O O O O Hf O Hf O O O O O Hf O Hf Hf O Hf Hf O Hf O Hf O O Al O Al O O O V O V O O O Al O O O O Al Al Al O O", "tags": "1001000100101011101011011101100011011110001100100000001011101111101100002221211212211121211222111111121212112122211111221221121112222212212221221111111111111111111111", "positions_angstrom": [[4.478, 2.889, 8.741], [7.977, 2.748, 6.95], [0.426, 9.484, 7.532], [1.897, 3.112, 12.911], [2.584, 2.646, 5.822], [4.185, 0.449, 6.284], [9.515, 9.741, 5.346], [1.779, 6.017, 9.966], [2.039, 4.202, 7.849], [7.746, 1.691, 8.145], [0.068, 1.236, 16.016], [6.371, 1.012, 7.689], [3.254, 1.826, 9.175], [0.568, 9.525, 5.906], [6.754, 4.345, 12.943], [5.08, 4.354, 9.282], [1.114, 5.672, 11.372], [9.56, 9.828, 8.32], [6.479, 0.128, 10.078], [1.297, 8.131, 5.408], [8.398, 6.081, 10.282], [3.904, 0.461, 9.834], [8.597, 4.931, 5.708], [8.041, 8.345, 11.517], [7.604, 2.315, 9.658], [2.746, 4.366, 13.472], [0.085, 3.268, 6.32], [8.46, 6.24, 13.032], [0.841, 8.897, 15.926], [8.351, 9.051, 7.564], [9.152, 0.88, 8.15], [5.559, 10.349, 6.942], [4.296, 3.829, 13.321], [0.007, 6.837, 11.63], [2.138, 6.81, 7.584], [0.517, 1.447, 11.353], [9.634, 9.453, 9.876], [6.055, 2.115, 11.882], [2.238, 5.637, 12.562], [9.245, 4.48, 8.292], [2.243, 1.184, 7.975], [7.773, 6.522, 7.66], [8.909, 6.812, 11.608], [6.308, 8.401, 12.111], [9.147, 3.828, 6.784], [1.614, 5.299, 5.526], [5.501, 3.61, 12.25], [8.038, 7.598, 5.323], [1.598, 0.23, 5.573], [6.657, 4.666, 8.919], [1.607, 3.85, 6.33], [4.051, 5.562, 8.842], [10.165, 6.702, 6.688], [6.602, 9.758, 5.802], [7.084, 1.38, 10.875], [1.216, 6.734, 6.249], [0.438, 4.205, 11.168], [6.049, 6.827, 12.332], [5.109, 9.877, 9.723], [2.69, 1.112, 6.405], [6.911, 5.884, 13.368], [3.15, 7.254, 16.104], [9.087, 9.734, 11.367], [5.213, 8.773, 10.949], [1.289, 2.82, 11.407], [8.066, 5.465, 8.84], [5.01, 4.31, 10.898], [8.272, 0.598, 11.641], [8.619, 6.443, 6.287], [5.19, 9.317, 8.173], [2.451, 5.576, 8.597], [8.099, 9.102, 5.953], [5.477, 3.734, 21.86], [4.007, 7.234, 23.247], [2.712, 1.987, 23.622], [10.232, 3.303, 18.051], [5.154, 8.984, 23.673], [3.944, 5.764, 19.587], [5.824, 9.033, 16.183], [8.007, 3.735, 21.67], [9.307, 5.184, 19.49], [6.594, 5.484, 22.151], [1.343, 1.987, 22.147], [1.864, 1.959, 19.686], [7.758, 0.767, 15.202], [9.704, 1.759, 13.605], [1.344, 8.986, 22.145], [2.466, 7.227, 19.556], [10.405, 1.984, 23.674], [2.885, 0.075, 19.541], [3.654, 8.745, 18.599], [2.713, 8.989, 23.62], [2.711, 5.49, 23.621], [4.007, 0.234, 23.25], [8.619, 3.321, 19.703], [5.343, 2.357, 16.329], [2.72, 4.012, 19.482], [6.751, 5.629, 19.942], [7.549, 3.536, 18.007], [10.157, 9.574, 12.504], [5.65, 9.344, 18.282], [2.757, 7.236, 21.663], [1.818, 10.42, 17.866], [5.152, 5.483, 23.673], [1.366, 7.383, 17.87], [7.962, 5.487, 23.626], [6.902, 2.107, 20.079], [6.059, 2.091, 18.152], [0.227, 3.736, 21.861], [9.545, 1.485, 19.7], [0.228, 7.236, 21.86], [10.406, 8.986, 23.673], [9.258, 7.235, 23.253], [8.81, 3.461, 15.54], [8.329, 6.502, 17.604], [3.813, 3.55, 16.514], [8.981, 8.232, 19.241], [9.671, 8.084, 17.177], [4.006, 3.733, 23.251], [8.007, 0.236, 21.668], [1.475, 5.506, 20.082], [7.964, 1.988, 23.628], [8.009, 7.234, 21.668], [0.348, 1.38, 18.087], [1.641, 9.016, 20.131], [6.595, 1.986, 22.153], [5.067, 5.22, 17.016], [6.643, 9.147, 20.01], [2.408, 2.157, 16.528], [2.757, 0.236, 21.664], [5.479, 0.236, 21.86], [9.26, 0.234, 23.251], [0.228, 0.236, 21.856], [1.342, 5.487, 22.147], [5.21, 7.039, 16.139], [5.154, 1.985, 23.677], [6.595, 8.985, 22.15], [8.413, 10.22, 19.514], [5.481, 7.235, 21.859], [9.257, 3.735, 23.254], [7.963, 8.988, 23.625], [9.201, 4.748, 17.101], [2.755, 3.736, 21.666], [10.404, 5.486, 23.675], [5.468, 5.685, 18.733], [6.504, 9.239, 13.445], [1.895, 0.866, 15.491], [7.136, 0.283, 18.024], [2.352, 4.704, 17.623], [4.673, 0.587, 18.84], [2.284, 8.899, 16.721], [6.462, 6.273, 14.836], [9.111, 1.821, 15.137], [5.771, 7.314, 18.059], [3.161, 10.004, 15.837], [1.774, 0.554, 13.855], [0.413, 0.605, 12.874], [8.502, 8.65, 15.768], [9.771, 10.133, 17.973], [4.408, 3.295, 18.62], [0.059, 5.976, 16.245], [8.256, 6.609, 19.535], [7.181, 9.575, 15.104], [1.807, 5.989, 16.514], [2.47, 2.705, 10.282], [2.674, 4.754, 15.057]]}, "structure_after_r2SCAN": {"cell_angstrom": [10.5, 10.5, 29.0], "elements": "O O O O O O O O O Si O O Si Si O Si Si Si O O O O O O O Si O O O O O Si O O O O O O O O O O Si Si Si O Si O O O Si O O O Si Si O O Si Si Si O Si O Si Si O O Si O Si Si O Hf O O O O O O O Hf Hf O O O Hf Hf O Hf O O O Hf Hf O Hf O O O Hf O O O O O O Hf O O O O Hf O O Hf O Hf Hf O O O O Hf O Hf O O O O O Hf O Hf Hf O Hf Hf O Hf O Hf O O Al O Al O O O V O V O O O Al O O O O Al Al Al O O", "tags": "1001000100101011101011011101100011011110001100100000001011101111101100002221211212211121211222111111121212112122211111221221121112222212212221221111111111111111111111", "positions_angstrom": [[4.454, 2.883, 8.691], [7.977, 2.748, 6.95], [0.426, 9.484, 7.532], [1.851, 2.817, 12.886], [2.584, 2.646, 5.822], [4.185, 0.449, 6.284], [9.515, 9.741, 5.346], [1.758, 5.885, 10.0], [2.039, 4.202, 7.849], [7.746, 1.691, 8.145], [-0.046, 0.64, 16.061], [6.371, 1.012, 7.689], [3.274, 1.798, 9.162], [0.568, 9.525, 5.906], [6.741, 4.161, 12.815], [5.073, 4.334, 9.261], [1.091, 5.471, 11.4], [9.56, 9.828, 8.32], [6.542, 0.017, 10.021], [1.297, 8.131, 5.408], [8.419, 6.038, 10.287], [3.956, 0.454, 9.825], [8.597, 4.931, 5.708], [8.008, 8.235, 11.529], [7.592, 2.268, 9.675], [2.693, 4.05, 13.482], [0.085, 3.268, 6.32], [8.369, 6.122, 13.05], [0.617, 8.27, 15.99], [8.351, 9.051, 7.564], [9.152, 0.88, 8.15], [5.559, 10.349, 6.942], [4.258, 3.601, 13.272], [-0.006, 6.636, 11.712], [2.138, 6.81, 7.584], [0.514, 1.227, 11.329], [9.593, 9.387, 9.858], [5.98, 1.936, 11.821], [2.192, 5.355, 12.611], [9.245, 4.48, 8.292], [2.243, 1.184, 7.975], [7.773, 6.522, 7.66], [8.897, 6.709, 11.658], [6.249, 8.228, 12.092], [9.147, 3.828, 6.784], [1.614, 5.299, 5.526], [5.451, 3.432, 12.188], [8.038, 7.598, 5.323], [1.598, 0.23, 5.573], [6.657, 4.666, 8.919], [1.607, 3.85, 6.33], [4.051, 5.562, 8.842], [10.165, 6.702, 6.688], [6.602, 9.758, 5.802], [7.09, 1.272, 10.856], [1.216, 6.734, 6.249], [0.4, 4.013, 11.165], [6.015, 6.637, 12.186], [5.126, 9.834, 9.725], [2.69, 1.112, 6.405], [6.815, 5.697, 13.274], [2.959, 6.678, 16.168], [9.05, 9.62, 11.358], [5.196, 8.719, 10.939], [1.248, 2.623, 11.377], [8.066, 5.465, 8.84], [4.964, 4.188, 10.864], [8.254, 0.492, 11.651], [8.619, 6.443, 6.287], [5.19, 9.317, 8.173], [2.451, 5.576, 8.597], [8.099, 9.102, 5.953], [5.284, 3.047, 21.906], [3.814, 6.548, 23.293], [2.519, 1.3, 23.668], [10.068, 2.665, 18.152], [4.961, 8.297, 23.719], [3.761, 5.116, 19.604], [5.61, 8.469, 16.219], [7.814, 3.049, 21.716], [9.104, 4.554, 19.512], [6.401, 4.797, 22.197], [1.15, 1.3, 22.193], [1.687, 1.285, 19.73], [7.702, 0.22, 15.242], [9.69, 1.39, 13.665], [1.151, 8.299, 22.191], [2.273, 6.561, 19.596], [10.212, 1.297, 23.72], [2.697, -0.598, 19.602], [3.453, 8.109, 18.641], [2.52, 8.302, 23.666], [2.518, 4.803, 23.667], [3.814, -0.453, 23.296], [8.439, 2.667, 19.763], [5.176, 1.746, 16.36], [2.525, 3.358, 19.503], [6.555, 4.984, 19.972], [7.371, 2.886, 18.075], [10.139, 9.379, 12.459], [5.448, 8.724, 18.329], [2.564, 6.549, 21.709], [1.603, 9.762, 17.935], [4.959, 4.796, 23.718], [1.174, 6.752, 17.915], [7.769, 4.8, 23.672], [6.745, 1.394, 20.117], [5.871, 1.462, 18.193], [0.034, 3.05, 21.907], [9.368, 0.842, 19.78], [0.035, 6.55, 21.906], [10.213, 8.299, 23.719], [9.065, 6.549, 23.299], [8.66, 2.884, 15.653], [8.14, 5.897, 17.659], [3.673, 2.966, 16.545], [8.762, 7.622, 19.308], [9.451, 7.505, 17.239], [3.813, 3.046, 23.297], [7.814, -0.451, 21.714], [1.291, 4.833, 20.12], [7.771, 1.301, 23.673], [7.816, 6.548, 21.714], [0.163, 0.746, 18.168], [1.451, 8.337, 20.182], [6.402, 1.299, 22.198], [4.938, 4.628, 17.002], [6.429, 8.508, 20.055], [2.279, 1.56, 16.642], [2.564, -0.451, 21.71], [5.286, -0.451, 21.906], [9.067, -0.453, 23.297], [0.036, -0.451, 21.902], [1.15, 4.8, 22.193], [5.007, 6.475, 16.166], [4.961, 1.298, 23.723], [6.402, 8.298, 22.196], [8.184, 9.617, 19.566], [5.288, 6.548, 21.905], [9.064, 3.048, 23.3], [7.77, 8.301, 23.671], [9.054, 4.157, 17.226], [2.562, 3.049, 21.712], [10.212, 4.799, 23.721], [5.288, 5.062, 18.746], [6.396, 8.929, 13.498], [1.778, 0.322, 15.544], [6.931, -0.359, 18.039], [2.188, 4.1, 17.654], [4.464, -0.034, 18.89], [2.063, 8.305, 16.786], [6.214, 5.946, 14.714], [9.032, 1.293, 15.178], [5.578, 6.705, 18.091], [2.937, 9.392, 15.874], [1.779, 0.225, 13.874], [0.449, 0.374, 12.862], [8.278, 8.074, 15.845], [9.556, 9.525, 18.026], [4.251, 2.697, 18.643], [-0.109, 5.331, 16.293], [8.052, 5.99, 19.599], [6.999, 9.069, 15.201], [1.634, 5.394, 16.564], [2.447, 2.609, 10.275], [2.568, 4.259, 15.092]]}, "run_times": ["melt and quench of 2 cells with the learned potential PET-MAD, 64 runs (166 atoms): 2,394 to 5,449 s each on 4 vCPUs (AMD EPYC, Intel Xeon).", "r²SCAN relaxation, 128 runs (166 atoms): 111 to 646 s each on 16 vCPUs (AMD EPYC, Intel Xeon).", "HSE06 single point, 4 runs (166 atoms): 408 to 1,117 s each on 16 vCPUs (AMD EPYC, Intel Xeon)."]}